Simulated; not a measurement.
{"formula": "MgZr2In", "space_group": "I4/mmm", "property": "relaxed structure and formation energy", "method": {"name": "r²SCAN", "program": "dft", "known_error": "On alloys and other crystals with few anions or none in our tests, it missed measured formation enthalpies by 0.05 eV per atom and volumes by 1.5% on average. Its competing phases and elements may have used any of our builds. Put on one zero, their energies agreed within 0.13 meV per atom in nine of ten, but about one magnetic run in fifty ended in another state."}, "notes": ["A learned potential took the relaxation's first steps, and DFT finished it. No distortion of lower symmetry was looked for, except any that an order of spins or orbitals brings, so the crystal may be unstable against one.", "The hull is built from a list of measured and predicted phases of these elements, in the same method. Most of those were relaxed by a learned potential and then loosely by DFT, which in a few left the potential's cell as it was.", "In our tests the cohesive energies of 22 transition metals missed by 0.4 eV per atom on average, and a compound carries its elements' errors in proportion.", "The states at the Fermi level are averaged over about 0.1 eV.", "The formation energy is relative to hcp Mg, ω-Zr (lower in r²SCAN than its usual form) and tetragonal In.", "Our list of phases has no other structure of this formula, so none was compared."], "caution": "Some of these results are doubtful; see the notes after them.", "values": {"formation_energy_eV_per_atom": -0.237, "energy_above_hull_meV_per_atom": 43, "cohesive_energy_eV_per_atom": 4.11, "band_gap_eV": 0.0, "states_at_fermi_level_per_eV_per_atom": 0.72, "unenhanced_sommerfeld_coefficient_mJ_per_K2_per_mol_of_atoms": 1.69, "density_g_per_cm3": 6.11, "volume_Å3_per_atom": 21.86, "magnetic_order": "antiferromagnetic", "kind_of_order_is_decided_in_this_method": true, "net_moment_μB_per_formula_unit": 0.0, "dimensions_of_bonding": 3, "is_polar": false, "nearest_neighbours_Å": {"Mg–In": 3.13, "Zr–Zr": 3.13}, "neighbours": {"Mg": "4 In at 3.13 Å and 8 Zr at 3.14 Å [cuboctahedron]", "Zr": "4 Zr at 3.13 Å, 4 Mg at 3.14 Å and 4 In at 3.14 Å [cuboctahedron]", "In": "4 Mg at 3.13 Å and 8 Zr at 3.14 Å [cuboctahedron]"}, "lowest_mixture_of_other_formulas": [{"formula": "Zr3In", "space_group": "Pm-3m", "share_of_atoms": 0.5, "formation_energy_eV_per_atom": -0.298, "structure_is_from": "the Materials Project"}, {"formula": "Mg2ZrIn", "space_group": "P4/mmm", "share_of_atoms": 0.5, "formation_energy_eV_per_atom": -0.262, "structure_is_from": "Alexandria"}], "energy_above_that_mixture_meV_per_atom": 43}, "structure": {"cell": {"a": 4.424, "c": 8.936}, "sites": [["Mg", "2a", 0, 0, 0], ["Zr", "4d", 0, 0.5, 0.25], ["In", "2b", 0, 0, 0.5]], "relaxed_in": "r²SCAN", "before_relaxation": {"source": "a calculated one from the Alexandria database", "space_group": "I4/mmm", "cell": {"a": 4.436, "c": 8.929}, "sites": [["Mg", "2a", 0, 0, 0], ["Zr", "4d", 0, 0.5, 0.25], ["In", "2b", 0, 0, 0.5]]}}, "notes_on_the_results": {"notes": ["DFT often gives a metal weak moments that the real one lacks, so this one's may not be real."]}, "run_times": {"relaxation_and_ground_state": ["The learned potential PET-MAD, first guess at the structure, which DFT may not use (4 atoms): 12 s on 4 vCPUs (Intel Xeon).", "r²SCAN single point, 11 runs: from 5 s (4 atoms, 400 k-points, light settings) to 19 s (8 atoms, 216 k-points, spin-polarised, light settings) on 4 vCPUs (AMD EPYC), summing to 96 s.", "r²SCAN single point, 3 runs (8 atoms, spin-polarised): from 6 s (256 k-points, light settings) to 38 s (1,600 k-points) on 16 vCPUs, summing to 52 s.", "r²SCAN relaxation, 2 runs (4 atoms, 432 k-points, spin-polarised): 12 s (5 steps) and 21 s (6 steps) on 4 vCPUs (AMD EPYC).", "r²SCAN relaxation, 4 runs: from 8 s (4 atoms, 3,200 k-points, 5 steps) to 23 s (4 atoms, 3,200 k-points, spin-polarised, 5 steps) on 16 vCPUs, summing to 54 s.", "r²SCAN single point with band energies (8 atoms, 1,600 k-points, bands at 346 k-points, spin-polarised): 44 s on 16 vCPUs (AMD EPYC).", "Together these used 49 vCPU-minutes."]}}